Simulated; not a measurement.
{"formula": "SrMgAg4In2", "space_group": "R-3m", "property": "orbital make-up of the electronic states", "method": {"name": "r²SCAN, with Löwdin's projections of the states", "program": "our DFT code", "known_error": "In our tests on 61 crystals, our DFT code and VASP agreed within 0.05 eV on a centre and 1 point on a share nine times in ten, but another choice of orbitals often changes a share by 10 to 60% of itself, and typically moves a centre by 0.1 eV, or by 0.3 for an early metal's d and 0.7 for a metal's p."}, "notes": ["Our DFT code projects the states on free atoms' orbitals, made orthogonal by Löwdin's method, and our own script averages over energy, so counts and shares are approximate.", "A shell's centre is the mean energy of the middle 80% of its filled states, over all its element's atoms, and its marks are the means around their 10% and 90% points. Its count includes its share of the bonds, so a formally empty shell has one too.", "Energies are from the Fermi level, and states are counted down to −12 eV, or −17 for In 5s and In 5p. A shell may have gaps between its marks, so its centre is a mean and needn't be a level. Weight in a distant band can pull a mark far out, and the centre too.", "Densities of states are of both spins, and are converged to about 5%, except beside narrow peaks and in dips. Those at the Fermi level are averaged over about 0.1 eV, so beside a steep edge they take in its tail.", "The rest of the states lies in shells that aren't named, such as most elements' outer s, or in no orbital, as between the atoms. Most metals' empty p shells aren't projected on, so their neighbours' counts and shares take in part of that weight.", "The empty d shell of Sr is projected on for the shares, and not for the counts.", "The d shell of Sr is wide enough to take in part of the neighbours' states, so its weight at the Fermi level can be too high.", "These states are calculated without spin–orbit coupling, which would split In 5p."], "structure": {"cell": {"a": 4.73, "c": 27.615}, "sites": [["Sr", "3a", 0, 0, 0], ["Mg", "3b", 0, 0, 0.5], ["Ag", "6c", 0, 0, 0.1348], ["Ag", "6c", 0, 0, 0.4024], ["In", "6c", 0, 0, 0.2433]], "relaxed_in": "r²SCAN", "starting_structure": "a calculated one from the Alexandria database"}, "values": {"filled_shells": {"Ag 4d": {"electrons_per_atom": 9.8, "centre_eV": -5.24, "lower_mark_eV": -5.9, "upper_mark_eV": -4.5}, "In 5s": {"electrons_per_atom": 1.5, "centre_eV": -5.7, "lower_mark_eV": -7.7, "upper_mark_eV": -1.5}, "In 5p": {"electrons_per_atom": 3.0, "centre_eV": -2.44, "lower_mark_eV": -5.8, "upper_mark_eV": -0.4}}, "states_at_the_fermi_level_per_eV_per_atom": 0.35, "mean_states_per_eV_per_atom_in_ranges_from_the_fermi_level": {"−1.5 to 0 eV": 0.35, "−0.3 to 0 eV": 0.34, "0 to 0.3 eV": 0.36, "0 to 1.5 eV": 0.34}, "shares_at_the_fermi_level_percent": {"In 5p": 44, "Sr 4d": 21, "Ag 4d": 6, "In 5s": 4, "the rest": 24}, "states_at_the_fermi_level_per_eV_per_atom_of_its_element": {"Sr 4d": 0.6, "Ag 4d": 0.044, "In 5s": 0.061, "In 5p": 0.62}}, "ground_state": {"method": "r²SCAN", "program": "our DFT code", "energy_above_hull_meV_per_atom": 83, "magnetic_order": "none"}, "notes_on_the_results": {"notes": ["Within 1.5 eV of the Fermi level the density of states, per eV and atom and averaged over about 0.1 eV, is highest (0.45) at +1.35 eV. Within 1.5 eV of the Fermi level it is lowest (0.23) at +1.10 eV."]}, "run_times": {"this_property": ["Our DFT code, r²SCAN single point with density of states, 2 runs (8 atoms, 9×9×9 k-mesh, 16×16×16 k-mesh for the density of states): 27 to 29 s each on 16 vCPUs (AMD EPYC).", "Of these, the runs added for the analysis of the shells (methods run: r²SCAN) used 7.7 vCPU-minutes.", "Of these, the runs added for the analysis of the Fermi level (methods run: r²SCAN) used 7.2 vCPU-minutes.", "A calculation may also rest on runs that weren't added for it."]}}